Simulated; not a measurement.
{"formula": "BaO2", "space_group": "P2_1/c", "property": "dielectric response", "method": {"name": "r²SCAN perturbation theory, at 0 K", "program": "dft", "known_error": "In our tests against measurements, in r²SCAN, electronic permittivities of main-group and closed-shell compounds were typically 4% too high (65 crystals), and static ones under 20 were 4% off (85, mostly measured at room temperature)."}, "notes": ["The indices and the reflectance, at normal incidence, hold well below the gap and above the vibrations, and the polarisability is by Clausius and Mossotti's relation. A single permittivity is a mean over directions, and the single index and the reflectance follow from the mean electronic permittivity. The principal indices are listed lowest first, and the birefringence is their spread.", "Tensors have x along a and y in the plane of a and b, and a Born tensor is that of the atom at its site's listed position, with a row for each direction of the field. An element's sites are numbered in the structure's order.", "The listed frequencies are harmonic, at Γ and transverse, with each degenerate set given once. Stability away from Γ wasn't calculated.", "The remaining notes are on the crystal's structure and ground state.", "A real form can lie above another if it is made at high pressure or temperature. DFT can also misrank two forms, as r²SCAN puts rutile above anatase, and hcp Co above bcc.", "The gap in r²SCAN is typically 20 to 30% too narrow, by our tests."], "structure": {"cell": {"a": 7.856, "b": 7.667, "c": 8.133, "beta": 120.23}, "sites": [["Ba", "4e", 0.0042, 0.1425, 0.1869], ["Ba", "4e", 0.4595, 0.5062, 0.2303], ["O", "4e", 0.2255, 0.692, 0.6939], ["O", "4e", 0.2379, 0.2086, 0.0363], ["O", "4e", 0.2779, 0.1114, 0.9017], ["O", "4e", 0.2784, 0.611, 0.8789]], "relaxed_in": "r²SCAN", "starting_structure": "a calculated one from the Materials Project"}, "values": {"static_permittivity": 11.5, "electronic_permittivity": 3.37, "ionic_permittivity": 8.08, "refractive_index": 1.84, "principal_refractive_indices": [1.792, 1.812, 1.905], "birefringence": 0.113, "reflectance_below_the_gap": 0.087, "electronic_polarisability_Å3_per_formula_unit": 5.58, "static_permittivity_tensor": [[11.3, 0, 0.2], [0, 12.2, 0], [0.2, 0, 10.9]], "electronic_permittivity_tensor": [[3.35, 0, -0.14], [0, 3.21, 0], [-0.14, 0, 3.56]], "born_charges_e": [{"site": "Ba1", "mean": 2.69, "tensor": [[2.8, -0.16, 0.16], [-0.28, 2.57, 0.45], [0.17, 0.23, 2.7]]}, {"site": "Ba2", "mean": 2.79, "tensor": [[2.81, -0.09, -0.06], [0, 2.6, 0.09], [-0.06, 0.17, 2.96]]}, {"site": "O1", "mean": -1.35, "tensor": [[-1.47, 0.14, 0.03], [0.11, -1.31, 0.05], [0.03, -0.07, -1.28]]}, {"site": "O2", "mean": -1.34, "tensor": [[-1.27, 0.01, -0.07], [0.09, -1.29, 0.11], [-0.11, 0.19, -1.47]]}, {"site": "O3", "mean": -1.39, "tensor": [[-1.44, 0.03, -0.01], [0.07, -1.3, 0.15], [-0.01, 0.12, -1.44]]}, {"site": "O4", "mean": -1.39, "tensor": [[-1.42, 0.15, -0.04], [0.16, -1.28, -0.03], [-0.04, -0.05, -1.47]]}], "infrared_active_frequencies_cm-1": [54, 71, 82, 90, 102, 111, 111, 113, 126, 152, 155, 172, 187, 193, 193, 200, 201, 217, 223, 226, 237, 241, 263, 275, 275, 289, 297, 309, 317, 873, 878, 882, 886], "permittivity_that_each_adds": [0.04, 0.02, 0.0, 0.02, 0.04, 0.49, 0.06, 0.22, 0.0, 1.87, 0.31, 0.42, 0.1, 0.87, 0.5, 0.0, 1.68, 0.88, 0.21, 0.01, 0.09, 0.07, 0.02, 0.01, 0.0, 0.02, 0.06, 0.03, 0.02, 0.0, 0.0, 0.0, 0.0], "other_optical_frequencies_cm-1": [45, 51, 62, 69, 87, 92, 97, 102, 106, 117, 127, 140, 140, 148, 176, 185, 190, 192, 206, 207, 220, 225, 226, 232, 235, 262, 270, 276, 294, 297, 332, 343, 875, 881, 884, 889], "highest_polar_longitudinal_frequency_cm-1": 886}, "measured": ["Measured on BaO2 (I4/mmm): highest zone-centre phonon 843 cm⁻¹ (powder, Raman).", "Measured on BaO2 (I4/mmm): refractive index 1.775 (at 589 nm, middle principal value).", "Measured on BaO2 (C11, I4/mmm): static permittivity 10.7 (at 2 MHz).", "Measured on BaO2 (I4/mmm): static permittivity 10.7 (298 K, at 2 MHz)."], "ground_state": {"method": "r²SCAN", "program": "dft", "energy_above_hull_meV_per_atom": 73, "magnetic_order": "none"}, "notes_on_the_results": {"notes": ["Of the 8.08 that the ions add to the mean permittivity, 1.87 comes from the vibration at 152 cm⁻¹ (kinetic energy 82% O and 18% Ba), 1.68 from that at 201 cm⁻¹ (82% O and 18% Ba) and 0.88 from that at 217 cm⁻¹ (90% O). The lowest vibration that adds 0.1 or more is at 111 cm⁻¹ (88% O and 12% Ba), and adds 0.49. The polar vibrations' mean frequency, weighted by what each adds and taken over inverse squares, is 168 cm⁻¹. That leaves out those under 102 cm⁻¹, which together add only 0.08.", "The lowest optical vibration's kinetic energy is 55% O and 45% Ba, and the highest one's 100% O.", "The structure's symmetry forbids piezoelectricity.", "The remaining notes are on the crystal's structure and ground state.", "The crystal lies 73 meV per atom above another structure of this formula, a measured one (COD 9013413) in space group I4/mmm."]}, "run_times": {"this_property": ["r²SCAN DFPT Γ-point phonons, permittivity and Born charges with their ground state (24 atoms, 3×3×3 k-mesh, further k-points of its own for the field's response): 48 s on 16 vCPUs (Intel Xeon)."]}}